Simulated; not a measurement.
{"formula": "Ni2Zn", "space_group": "P2/m", "property": "magnetic ground state among collinear orders", "method": {"name": "r²SCAN", "program": "dft", "known_error": "On metals of V to Ni other than oxides and halides in our tests, it told rightly whether a magnet has a net moment or is an antiferromagnet in 82 of 96, made strong magnets' net moments 14% too large on average, and gave moments to 13 of 22 that have no magnetic order. Its competing phases and elements may have used any of our builds. Put on one zero, their energies agreed within 0.13 meV per atom in nine of ten, but about one magnetic run in fifty ended in another state."}, "notes": ["The moments are spins alone, and a site's is that within a sphere whose radius is about 0.4 of its atom's shortest bond.", "A label such as Ni1 counts that element's sites, in the structure's order.", "Moments that are too large can reverse the polarisation's sign, as they do in iron.", "In our tests r²SCAN made most magnetic metals' net moments too large, a few by over half. A weak moment can be several times too large, and even a large one may not be real."], "caution": "Some of these results are doubtful; see the notes after them.", "structure": {"cell": {"a": 4.237, "b": 2.577, "c": 6.173, "beta": 94.77}, "sites": [["Ni", "1a", 0, 0, 0], ["Ni", "1e", 0.5, 0.5, 0], ["Ni", "2m", 0.3177, 0, 0.6712], ["Zn", "2n", 0.1845, 0.5, 0.3305]], "relaxed_in": "r²SCAN", "starting_structure": "a calculated one from the Alexandria database"}, "values": {"magnetic_order": "ferromagnetic", "kind_of_order_is_decided_in_this_method": false, "net_moment_μB_per_formula_unit": 0.64, "magnetisation_T": 0.22, "site_moments_μB": {"Ni1": 0.42, "Ni2": 0.69, "Ni3": 0.18}, "spin_polarisation_at_fermi_level_percent": -56, "list_of_orders": [{"order": "parallel spins", "energy_meV_per_magnetic_atom": 0}, {"order": "spins opposed in none of the Ni2–Ni2 pairs at 2.58 Å, none at 4.24 Å, all of the Ni1–Ni1 pairs at 6.17 Å and all of the Ni2–Ni2 pairs at 6.17 Å", "energy_meV_per_magnetic_atom": 2.1}, {"order": "spins opposed in none of the Ni2–Ni2 pairs at 2.58 Å, all at 4.24 Å and all at 6.17 Å (0.6 μB on only half of the Ni)", "energy_meV_per_magnetic_atom": 16.0}]}, "ground_state": {"method": "r²SCAN", "program": "dft", "energy_above_hull_meV_per_atom": 31}, "notes_on_the_results": {"notes": ["By their coarse meshes of k-points, the list's energies can be several meV off.", "The polarisation is averaged over about 0.1 eV, and is negative since it favours the minority spin.", "The magnetic order is undecided, since the lowest states are too close to rank with confidence. One of them has opposed spins and no net moment, and the values are for another.", "This is the lowest state found from 13 collinear starts. The list's distances and energies, per magnetic atom, are from rougher runs with fewer k-points, on the structure relaxed from parallel spins. With the two compared states relaxed and with the full k-points, the best other state lies 2.7 meV per magnetic atom higher. The list leaves out further states, from +16.3 up. The atoms that count as magnetic here are half of the Ni."]}}